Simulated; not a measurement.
{"formula": "K3SbO3", "space_group": "P2_13", "property": "orbital make-up of the electronic states", "method": {"name": "r²SCAN, with Löwdin's projections of the states", "program": "our DFT code", "known_error": "In our tests on 61 crystals, our DFT code and VASP agreed within 0.05 eV on a centre and 1 point on a share nine times in ten, but another choice of orbitals often changes a share by 10 to 60% of itself, and typically moves a centre by 0.1 eV, or by 0.3 for an early metal's d and 0.7 for a metal's p."}, "notes": ["Our DFT code projects the states on free atoms' orbitals, made orthogonal by Löwdin's method, and our own script averages over energy, so counts and shares are approximate.", "A shell's centre is the mean energy of the middle 80% of its filled states, over all its element's atoms, and its marks are the means around their 10% and 90% points. Its count includes its share of the bonds, so a formally empty shell has one too.", "What a shell has below the lowest energy that is counted, as in the 2s bands of N, O and F, is left out, so its count can be short.", "Energies are from the valence-band top, and states are counted down to −12 eV, or −17 for K 3p and Sb 5s. A shell may have gaps between its marks, so its centre is a mean and needn't be a level. Weight in a distant band can pull a mark far out, and the centre too.", "The shares of the highest filled and the lowest empty state are means over any states that are degenerate with them. Those within 0.3 eV can differ, since a flatter band nearby can outweigh that state.", "These states are calculated without spin–orbit coupling, which would split Sb 5p.", "The remaining notes are on the crystal's structure and ground state.", "The gap in r²SCAN is typically 20 to 30% too narrow, by our tests."], "caution": "Some of these results are doubtful; see the notes after them.", "values": {"filled_shells": {"K 3p": {"electrons_per_atom": 6.0, "centre_eV": -12.64, "lower_mark_eV": -13.1, "upper_mark_eV": -12.3}, "Sb 5s": {"electrons_per_atom": 1.2, "centre_eV": -6.18, "lower_mark_eV": -7.0, "upper_mark_eV": -0.2}, "Sb 5p": {"electrons_per_atom": 1.8, "centre_eV": -2.63, "lower_mark_eV": -3.2, "upper_mark_eV": -0.2}, "O 2p": {"electrons_per_atom": 5.2, "centre_eV": -1.56, "lower_mark_eV": -3.5, "upper_mark_eV": -0.5}}, "shares_within_0.3_eV_of_the_valence_band_top_percent": {"O 2p": 67, "Sb 5p": 14, "Sb 5s": 10, "the rest": 9}, "shares_within_0.3_eV_of_the_conduction_band_bottom_percent": {"Sb 5p": 32, "O 2p": 17, "Sb 5s": 1, "the rest": 51}, "shares_of_the_highest_filled_state_percent": {"O 2p": 66, "Sb 5p": 14, "Sb 5s": 10, "the rest": 9}, "shares_of_the_lowest_empty_state_percent": {"Sb 5p": 30, "O 2p": 16, "Sb 5s": 1, "the rest": 54}}, "structure": {"cell": {"a": 8.36}, "sites": [["K", "4a", 0.0238, 0.0238, 0.0238], ["K", "4a", 0.284, 0.284, 0.284], ["K", "4a", 0.7893, 0.7893, 0.7893], ["Sb", "4a", 0.5141, 0.5141, 0.5141], ["O", "12b", 0.0054, 0.2138, 0.4416]], "relaxed_in": "r²SCAN", "starting_structure": "a measured one from the Crystallography Open Database"}, "ground_state": {"method": "r²SCAN", "program": "our DFT code", "energy_above_hull_meV_per_atom": 0, "magnetic_order": "none"}, "notes_on_the_results": {"notes": ["The highest energy at which K 3p holds most of the states is −12.27 eV, and the next band begins 5.20 eV above that.", "The rest of the states lies in shells that aren't named, such as most elements' outer s, or in no orbital, as between the atoms. At the conduction-band bottom it is so large that the named shells are a poor description. Most metals' empty p shells aren't projected on, so their neighbours' counts and shares take in part of that weight.", "The remaining notes are on the crystal's structure and ground state.", "An estimate puts this formula's other structure higher. It rests on a stored DFT result in our DFT code's r²SCAN+rVV10, shifted by a fit to the scale of our DFT code's r²SCAN. Only the shift depends on a structure that a learned potential relaxed."]}, "run_times": {"this_property": ["Our DFT code, r²SCAN single point with density of states (28 atoms, 3×3×3 k-mesh, 7×7×7 k-mesh for the density of states): 41 s on 16 vCPUs (AMD EPYC)."]}}